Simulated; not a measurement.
{"formula": "La6Co3Zn", "space_group": "P2_1/m", "property": "orbital make-up of the electronic states", "method": {"name": "r²SCAN, with Löwdin's projections of the states", "program": "our DFT code", "known_error": "In our tests on 61 crystals, our DFT code and VASP agreed within 0.05 eV on a centre and 1 point on a share nine times in ten, but another choice of orbitals often changes a share by 10 to 60% of itself, and typically moves a centre by 0.1 eV, or by 0.3 for an early metal's d and 0.7 for a metal's p."}, "notes": ["Our DFT code projects the states on free atoms' orbitals, made orthogonal by Löwdin's method, and our own script averages over energy, so counts and shares are approximate.", "A shell's centre is the mean energy of the middle 80% of its filled states, over all its element's atoms, and its marks are the means around their 10% and 90% points. Its count includes its share of the bonds, so a formally empty shell has one too.", "In our tests against measurement (in arXiv:1505.05245 and arXiv:2007.11150), r²SCAN put the d states of Zn and Cd 1.6 to 3.2 eV too high.", "Energies are from the Fermi level, and states are counted down to −12 eV, or −17 for La 5d and Zn 3d. A shell may have gaps between its marks, so its centre is a mean and needn't be a level. Weight in a distant band can pull a mark far out, and the centre too.", "Densities of states are of both spins, and are converged to about 5%, except beside narrow peaks and in dips. Those at the Fermi level are averaged over about 0.1 eV, so beside a steep edge they take in its tail.", "The rest of the states lies in shells that aren't named, such as most elements' outer s, or in no orbital, as between the atoms. Most metals' empty p shells aren't projected on, so their neighbours' counts and shares take in part of that weight.", "The d shell of La is wide enough to take in part of the neighbours' states, so its weight in the filled states and at the Fermi level can be too high.", "The f shell of La is empty in the free atom, so its count is mixed in from other states, and its weight in the filled states and at the Fermi level depends much on the projection.", "The remaining notes are on the crystal's structure and ground state.", "r²SCAN puts the magnetic metals Cr, Fe and Co too low in energy beside many of their compounds, so one that has been made can seem unstable, most of all where that element is among its competing phases.", "r²SCAN can give a metal moments that are too large, or that the real one lacks, and can choose the wrong order."], "caution": "The crystal's structure or ground state is in some doubt; see the notes after the results.", "structure": {"cell": {"a": 10.6, "b": 3.88, "c": 14.296, "beta": 108.36}, "sites": [["La", "2e", 0.041, 0.25, 0.1138], ["La", "2e", 0.234, 0.25, 0.8302], ["La", "2e", 0.3082, 0.25, 0.5893], ["La", "2e", 0.3402, 0.25, 0.3251], ["La", "2e", 0.6379, 0.25, 0.9242], ["La", "2e", 0.9647, 0.25, 0.6066], ["Co", "2e", 0.1641, 0.25, 0.9802], ["Co", "2e", 0.5544, 0.25, 0.5179], ["Co", "2e", 0.846, 0.25, 0.3552], ["Zn", "2e", 0.5776, 0.25, 0.2264]], "relaxed_in": "r²SCAN", "starting_structure": "a calculated one from the Alexandria database"}, "values": {"filled_shells": {"La 5d": {"electrons_per_atom": 2.4, "centre_eV": -1.48, "lower_mark_eV": -3.1, "upper_mark_eV": -0.3}, "La 4f": {"electrons_per_atom": 0.2, "centre_eV": -1.25, "lower_mark_eV": -2.4, "upper_mark_eV": -0.2}, "Co 3d": {"electrons_per_atom": 7.9, "centre_eV": -1.71, "lower_mark_eV": -2.9, "upper_mark_eV": -0.9}, "Zn 3d": {"electrons_per_atom": 9.9, "centre_eV": -7.33, "lower_mark_eV": -7.4, "upper_mark_eV": -7.3}}, "states_at_the_fermi_level_per_eV_per_atom": 0.74, "mean_states_per_eV_per_atom_in_ranges_from_the_fermi_level": {"−1.5 to 0 eV": 1.27, "−0.3 to 0 eV": 0.98, "0 to 0.3 eV": 0.8, "0 to 1.5 eV": 1.24}, "shares_at_the_fermi_level_percent": {"La 5d": 62, "Co 3d": 14, "La 4f": 6, "the rest": 18}, "states_at_the_fermi_level_per_eV_per_atom_of_its_element": {"La 5d": 0.76, "La 4f": 0.073, "Co 3d": 0.36, "Zn 3d": 0.009}}, "ground_state": {"method": "r²SCAN", "program": "our DFT code", "energy_above_hull_meV_per_atom": 115, "magnetic_order": "ferrimagnetic", "kind_of_order_is_decided_in_this_method": false}, "notes_on_the_results": {"notes": ["Within 1.5 eV of the Fermi level the density of states, per eV and atom and averaged over about 0.1 eV, is highest (2.39) at the lower end of that range. Within 1.5 eV of the Fermi level it is lowest (0.72) at +0.05 eV.", "The remaining notes are on the crystal's structure and ground state.", "The magnetic order is undecided, since the lowest states are too close to rank with confidence."]}, "run_times": {"this_property": ["Our DFT code, r²SCAN single point with density of states (20 atoms, 108 k-points, 595-point k-mesh for the density of states, spin-polarised): 16 min on 16 vCPUs (AMD EPYC)."]}}